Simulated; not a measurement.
{"formula": "Cd2SnGeAs4", "space_group": "I-4", "property": "Pockels effect", "method": {"name": "r²SCAN perturbation theory for χ⁽²⁾, the Raman tensors and the Born charges, and r²SCAN+rVV10 finite displacements for the vibrations at Γ, in a clamped cell at 0 K and at low optical frequency", "program": "The DFT code, with our own scripts for combining those by Veithen, Gonze and Ghosez's formula", "known_error": "The error of these figures isn't known, since our tests against measurement counted no such run."}, "caution": "Some of these results are doubtful; see the notes after them.", "structure": {"cell": {"a": 6.034, "c": 11.614}, "sites": [["Cd", "2a", 0, 0, 0], ["Cd", "2c", 0, 0.5, 0.25], ["Sn", "2b", 0, 0, 0.5], ["Ge", "2d", 0, 0.5, 0.75], ["As", "8g", 0.2337, 0.264, 0.6306]], "relaxed_in": "r²SCAN+rVV10", "starting_structure": "a calculated one from the Materials Project"}, "values": {"largest_r_pm_per_V": null, "largest_n3r_pm_per_V": null, "largest_n3r_over_the_permittivity_along_the_field_pm_per_V": null}, "ground_state": {"method": "r²SCAN+rVV10", "program": "dft", "energy_above_hull_meV_per_atom": 3, "magnetic_order": "none"}, "notes_on_the_results": {"notes": ["This run failed a check, so its figures are only in these notes, as calculated, and aren't given as values. In r²SCAN+rVV10 the gap is only 0.07 eV, under our limit of 0.3 eV, below which a response of third order may be far off. In r²SCAN+rVV10 the least direct gap is only 0.07 eV, under our limit of 0.7 eV, below which a response of third order depends strongly on the gap, and may not be converged. In r²SCAN+rVV10 the gap is only 0.07 eV, under our limit of 0.1 eV, below which the response to a field may not be converged.", "The electrons' response keeps r²SCAN's own gap, which is about 0.1 eV on its k-mesh, though a mesh can miss the band edges. The cell is clamped, as above its acoustic resonances, so the part that a piezoelectric strain adds is left out.", "r in pm/V, with its electrons' and its ions' parts in brackets, and x, y and z along a, b and c: r₄₁ = +7.64 (+3.97, +3.66), r₆₃ = +6.79 (+4.66, +2.12), r₁₃ = −0.34 (−0.20, −0.14), r₅₁ = −0.06 (−0.17, +0.11), and symmetry gives the rest.", "The largest coefficient for any polarisation of the light and direction of the field is 8.53 pm/V, for light polarised at θ = 52° from z and φ = −44° from x, and a field at θ = 60° from z and φ = −46° from x. The clamped permittivity along that field is 17.9.", "Of that coefficient, taken as positive, the electrons give +4.79 pm/V and the ions +3.74. The ions' largest parts come from the vibrations at 257 cm⁻¹ (+1.41 pm/V, with its kinetic energy 52% on Ge and 46% on As), 225 cm⁻¹ (+1.07 pm/V, with 62% on As and 34% on Sn) and 197 cm⁻¹ (+0.45 pm/V, with 72% on As and 23% on Cd).", "The electrons' refractive index n at low frequency is 3.833 for light polarised across c and 4.152 along it. A field E changes the refractive index n by −n³rE/2.", "The product n³r reaches 529 pm/V, for about the same light and field as r.", "The ratio of n³r to the clamped permittivity along the field reaches 29.9 pm/V, for about the same light and field as n³r.", "Spin–orbit coupling, which this response leaves out, closes the crystal's calculated gap, and if it closes the real one these values don't hold.", "The remaining notes are on the crystal's structure and ground state.", "In r²SCAN+rVV10, a gap as narrow as this crystal's is often half the real one, or less."]}, "run_times": {"this_property": ["r²SCAN DFPT Raman tensors and χ⁽²⁾ with their ground state (8 atoms, 4×4×4 k-mesh, 8×8×8 k-mesh for the density and further k-points of its own for the field's response): 18 min on 16 vCPUs (AMD EPYC).", "r²SCAN+rVV10 finite-difference Γ-point phonons with their ground state (8 atoms, 200 k-points): 2.7 min on 16 vCPUs (AMD EPYC).", "r²SCAN DFPT permittivity and Born charges with their ground state (8 atoms, 200 k-points, 7×7×7 k-mesh for the density and further k-points of its own for the field's response): 3.2 min on 16 vCPUs (AMD EPYC).", "Together these used 6.3 vCPU-hours."]}}